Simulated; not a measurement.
{"formula": "Ca2Cu4Ga3", "space_group": "Cmce", "property": "optical response and colour of a metal", "method": {"name": "r²SCAN", "program": "dft", "known_error": "In our tests on 21 metals, its reflectance near 633 nm missed the measured one by 4 percentage points in the median, but by 19 to 28 in copper, TiN and AuAl₂, and in an earlier test by 38 in VN."}, "notes": ["The spectrum is that of independent particles, without local fields or spin–orbit coupling. The free electrons' damping isn't calculated, but taken as 0.1 eV. The transitions between bands are smeared by 0.1 eV, and their lifetimes, which would smooth peaks and dips, are left out.", "A reflectance is a flat surface's at normal incidence, and the colour is that of its mirror reflection in daylight. They and ε are means over polarisations. The film is free-standing and has that mean ε, and the sunlight is AM1.5G. The sphere is far smaller than the wavelength, and a value for a range is a mean over photon energy.", "r²SCAN puts the filled d bands of Cu too high, so any transitions from them begin too low, in a true metal by some tenths of an eV.", "The lowest plasmon is taken as the first energy at which ε₁ rises through zero with an ε₂ under 2, or under 5 if that zero is sharp. The strongest peak of energy loss can lie far higher. Over 8 eV ε₁ often grazes zero, so the plasmon can be many eV wide, and another zero could have counted. Its energy hasn't been tested against measurement."], "structure": {"cell": {"a": 5.579, "b": 15.412, "c": 7.081}, "sites": [["Ca", "8f", 0, 0.102, 0.4007], ["Cu", "8e", 0.25, 0.4259, 0.25], ["Cu", "8f", 0, 0.1675, -0.002], ["Ga", "4a", 0, 0, 0], ["Ga", "8e", 0.25, 0.2614, 0.25]], "relaxed_in": "r²SCAN", "starting_structure": "a calculated one from the Alexandria database"}, "values": {"unscreened_plasma_energy_of_free_electrons_eV": 4.7, "least_unscreened_plasma_energy_over_polarisations_eV": 4.65, "polarisation_of_plasmon_and_onset": "none, as they are those of the mean ε", "lowest_plasmon_eV": 12.89, "interband_onset_eV": null, "reflectance_percent": {"450 nm": 63, "550 nm": 70, "633 nm": 74, "650 nm": 75}, "permittivity_at_633_nm": {"ε1": -16, "ε2": 12}, "interband_ε2": {"0.5 eV": 98, "0.75 eV": 67, "1 eV": 53, "1.25 eV": 38, "1.5 eV": 25, "2 eV": 12, "3 eV": 6.2, "5 eV": 6.3}, "plasmonic_quality_−ε1/ε2_at_633_nm": 1.3, "colour_CIELAB": {"L*": 87, "a*": 0, "b*": 7, "C*": 7}, "sunlight_absorbed_by_an_opaque_piece_percent": 26, "daylight_through_a_10_nm_film_percent": 33, "width_of_hyperbolic_range_eV": 0.0, "absorption_of_a_small_sphere_in_water_um2_per_um3": {"400 to 700 nm": 24, "700 to 1350 nm": 2.9}, "mean_interband_ε2_from_800_to_2500_nm": 53}, "ground_state": {"method": "r²SCAN", "program": "dft", "energy_above_hull_meV_per_atom": 77, "magnetic_order": "none"}, "notes_on_the_results": {"notes": ["The free electrons' plasma energy is 4.70 eV (4.6 along a, 4.7 along b and 4.8 along c). With the transitions between bands, the lowest plasmon lies at 12.89 eV, where the mean ε₁ rises through zero and ε₂, with the free electrons' part, is 0.62.", "The mean ε₂ of the transitions between bands is already over 1 at 0.3 eV, the lowest energy that is looked at, so no onset is given. A clear window, in which it stays under 1 just above the plasmon, is looked for only where the plasmon lies under 5 eV.", "At 633 nm, by axis, ε is −20 + 14i along a, −9.0 + 10i along b and −19 + 13i along c. Depending on the polarisation, it reflects 79% along a, 65% along b and 78% along c, a contrast of 14 points.", "The absorption of a small sphere of it in water has no strong, clear peak between 0.5 and 5 eV, but rises to 79 μm² per μm³ by 5 eV. The sphere's plasmon needs ε₁ near −3.5 and a small ε₂.", "From 3.50 eV to 3.73 eV, ε₁ is negative for one polarisation and positive for another. But to count as hyperbolic it has to be larger in size than ε₂ in both, and no such range is 0.05 eV wide. Within that stretch it comes nearest at 3.60 eV, where ε is −2.9 + 6.1i along a, 0.22 + 7.1i along b and −2.9 + 6.1i along c."]}, "run_times": {"this_property": ["r²SCAN single point with independent-particle optics (18 atoms, 216 k-points, 108-point k-mesh for the optics, 248 bands, k·p interpolation between the k-points): 1.7 min on 16 vCPUs (Intel Xeon)."]}}